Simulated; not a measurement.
{"formula": "Li4NCl", "space_group": "R-3m", "property": "Seebeck coefficient against doping and temperature", "of": {"carriers": "electrons"}, "method": {"name": "Boltzmann equation at a constant relaxation time, on r²SCAN's bands with spin–orbit coupling", "program": "The DFT code and BoltzTraP2 26.3.1", "known_error": "In our only tests with gaps over 1 eV in r²SCAN, on three oxides and TiCoSb, whose gaps reach 2.2 eV, it fell short of all 14 measured coefficients, typically by a third."}, "notes": ["BoltzTraP2 interpolated the bands from 202 k-points that symmetry leaves distinct, and misses further points near the edges by about 1 meV.", "Each mass is that of one parabolic band with as many electrons and the same conductivity or Seebeck coefficient.", "The values without an axis are for grains of all orientations side by side.", "While one sign of carrier conducts, the coefficient depends on how the relaxation time changes with energy, and not on its length. The second set of values has scattering in proportion to the density of states, which in doped crystals missed measurements by more, nearly always falling short, and sometimes had the wrong sign.", "The highest power factor is sought among the dopings of 10¹⁷ to 10²¹ per cm³ that give the coefficient the carriers' own sign, and leave the Fermi level within 0.5 eV of the gap.", "Doping only moves the Fermi level in the static crystal's bands, which is crude at 10²¹ per cm³. Phonon drag and polarons are left out, and whether the crystal can be so doped or so heated isn't calculated.", "The remaining notes are on the crystal's structure and ground state.", "The gap in r²SCAN is typically 20 to 30% too narrow, by our tests."], "values": {"net_doping_per_cm3": [1e+18, 1e+19, 1e+20, 1e+21], "seebeck_coefficient_microvolt_per_K": {"300 K": [-486, -291, -118, -34], "600 K": [-578, -381, -193, -66], "900 K": [-635, -437, -246, -95]}, "seebeck_coefficient_with_scattering_by_density_of_states_microvolt_per_K": {"300 K": [-437, -244, -85, -16], "600 K": [-527, -330, -147, -32], "900 K": [-579, -381, -191, -51]}, "seebeck_coefficient_by_axis_microvolt_per_K": {"a": {"300 K": [-486, -290, -118, -34], "600 K": [-578, -380, -193, -66], "900 K": [-635, -437, -245, -95]}, "c": {"300 K": [-486, -291, -118, -33], "600 K": [-579, -381, -194, -66], "900 K": [-636, -438, -246, -95]}}, "conductivity_over_relaxation_time_1e18_per_ohm_m_s": {"300 K": [0.063, 0.63, 6.2, 57], "600 K": [0.062, 0.62, 6.1, 56], "900 K": [0.06, 0.6, 5.9, 55]}, "conductivity_over_relaxation_time_by_axis_1e18_per_ohm_m_s": {"a": {"300 K": [0.057, 0.57, 5.6, 50], "600 K": [0.055, 0.55, 5.4, 50], "900 K": [0.054, 0.54, 5.3, 49]}, "c": {"300 K": [0.076, 0.76, 7.5, 69], "600 K": [0.075, 0.75, 7.4, 68], "900 K": [0.073, 0.73, 7.2, 67]}}, "fermi_level_above_the_conduction_band_bottom_eV": {"300 K": [-0.08, -0.02, 0.07, 0.35], "600 K": [-0.22, -0.1, 0.05, 0.34], "900 K": [-0.38, -0.2, 0.0, 0.32]}, "conductivity_mass_in_electron_masses": {"300 K": [0.45, 0.45, 0.45, 0.5], "600 K": [0.46, 0.46, 0.46, 0.5], "900 K": [0.47, 0.47, 0.47, 0.51]}, "seebeck_mass_in_electron_masses": {"300 K": [0.94, 0.94, 0.95, 1.1], "600 K": [0.96, 0.96, 0.98, 1.1], "900 K": [1.0, 1.0, 1.0, 1.1]}, "highest_power_factor_over_relaxation_time_1e10_W_per_m_K2_s": {"300 K": 8.7, "600 K": 26, "900 K": 50}, "doping_at_that_power_factor_per_cm3": {"300 K": 8e+19, "600 K": 3e+20, "900 K": 7e+20}, "seebeck_coefficient_at_that_power_factor_microvolt_per_K": {"300 K": -130, "600 K": -117, "900 K": -110}, "gap_of_these_bands_eV": 2.26}, "structure": {"cell": {"a": 3.625, "c": 19.713}, "sites": [["Li", "6c", 0, 0, 0.0966], ["Li", "6c", 0, 0, 0.3443], ["N", "3a", 0, 0, 0], ["Cl", "3b", 0, 0, 0.5]], "relaxed_in": "r²SCAN", "starting_structure": "a calculated one from the Materials Project"}, "ground_state": {"method": "r²SCAN", "program": "dft", "energy_above_hull_meV_per_atom": 0, "magnetic_order": "none"}, "notes_on_the_results": {"notes": ["The bands have a gap of 2.26 eV, against a gap of 2.27 eV without spin–orbit coupling.", "Within 0.3 eV of their bottom, the conduction bands have minima at the zone-boundary point k = (0, 0.5, 1) (3 valleys) and at Γ (one valley, 0.23 eV higher). Here k is in the reciprocal axes of the conventional cell. Valleys with a barrier of under 15 meV between them count as one."]}, "run_times": {"this_property": ["r²SCAN+SOC single point with band energies, 3 runs (6 atoms, 196 k-points): from 4 s (bands at 58 k-points) to 8 s (bands at 119 k-points) on 16 vCPUs (AMD EPYC), summing to 17 s.", "BoltzTraP2, band interpolation and Boltzmann transport (6 atoms, 3 bands, 202 irreducible k-points): 6 s on 4 vCPUs (AMD EPYC).", "BoltzTraP2, band interpolation and search for valleys (6 atoms, 3 bands, 202 irreducible k-points): 5 s on 4 vCPUs (AMD EPYC).", "Together these used 5.3 vCPU-minutes."]}}